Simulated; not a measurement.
{"formula": "Sn6SiO8", "space_group": "P6_3mc", "property": "piezoelectric response", "method": {"name": "r²SCAN, from the Berry phases and stresses of strained cells, the Born charges and the vibrations at Γ, at 0 K", "program": "dft", "known_error": "In our tests of r²SCAN on three crystals like wurtzite, d₃₃ was 2 to 20% from the measured one, and a soft crystal's coefficients, or those whose electrons' and atoms' parts largely cancel, can be much further off."}, "notes": ["The values leave out spin–orbit coupling.", "The remaining notes are on the crystal's structure and ground state.", "The gap in r²SCAN is typically 20 to 30% too narrow, by our tests."], "structure": {"cell": {"a": 7.321, "c": 11.847}, "sites": [["Sn", "6c", 0.1723, 0.8277, 0], ["Sn", "6c", 0.4941, 0.5059, 0.2424], ["Si", "2b", "1/3", "2/3", 0.499], ["O", "2b", "1/3", "2/3", 0.3601], ["O", "2b", "1/3", "2/3", 0.9782], ["O", "6c", 0.1933, 0.8067, 0.1744], ["O", "6c", 0.4559, 0.5441, 0.546]], "relaxed_in": "r²SCAN", "starting_structure": "a measured one from the Crystallography Open Database"}, "values": {"largest_longitudinal_e_C_per_m2": null, "largest_longitudinal_d_pC_per_N": null, "largest_shear_d_pC_per_N": null, "size_of_hydrostatic_d_pC_per_N": null, "largest_longitudinal_g_mV_m_per_N": null, "largest_thickness_coupling_k2_percent": null, "largest_shear_thickness_coupling_k2_percent": null, "largest_clamped_film_e31f_C_per_m2": null, "largest_harvesting_figure_GPa": null, "e_C_per_m2": null, "d_pC_per_N": null}, "ground_state": {"method": "r²SCAN", "program": "dft", "energy_above_hull_meV_per_atom": 45, "magnetic_order": "none"}, "notes_on_the_results": {"notes": ["No reliable coefficients were found. A vibration at Γ is imaginary, at 90i cm⁻¹, so in r²SCAN the crystal would distort, unless zero-point motion or heat holds it. The response to a strain is given only at a minimum. That vibration's kinetic energy is 62% Sn and 38% O. Moving the atoms along the vibration at 90i cm⁻¹ would lower the space group to P31c."]}, "run_times": {"this_property": ["r²SCAN DFPT Γ-point phonons, permittivity and Born charges with their ground state (30 atoms, 48 k-points, 144-point k-mesh for the field's response in a reduced basis): 40 min on 16 vCPUs (Intel Xeon)."]}}